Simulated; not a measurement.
{"series": "Ru adatoms on Cu(111), under strain", "what_changes": "the biaxial strain", "about": "These values are gathered from the members' own records, and the series may have further members that aren't given here. A pair of members is compared in the methods that have both. The methods disagree on it if two put it in opposite orders, each by more than any stated margin, and it's otherwise too close to tell if one is within that margin. Signs are counted likewise. A percentage is null where the mean size is within the margin. Agreement between methods doesn't show that they're right.", "quantities": [{"quantity": "barrier for hopping, in the easiest direction, in eV", "methods_and_checks": [{"for": ["3% of biaxial compression", "1.5% of biaxial compression", "1.5% of biaxial tension", "3% of biaxial tension"], "about": "Plane-wave PAW in the DFT code. Sites and paths were searched on a learned potential that was corrected to each member's first method, and were converged in every semilocal one, while any hybrid's values are single points. A barrier for hopping is the highest saddle on the lowest route that was found from the adatom's lowest site to a copy of it, less that site's energy. On flat faces, mostly of metals, r²SCAN+rVV10's barriers have a median error of 26% against 87 measurements, which misses our mark of 20%. No strained, capped, alloyed or partly covered metal was among them."}, {"for": ["no strain"], "about": "Plane-wave PAW in the DFT code. Sites and paths were searched on a learned potential that was corrected to each member's first method, and were converged in every semilocal one, while any hybrid's values are single points. A barrier for hopping is the highest saddle on the lowest route that was found from the adatom's lowest site to a copy of it, less that site's energy. On flat faces, mostly of metals, r²SCAN+rVV10's barriers have a median error of 26% against 87 measurements, which misses our mark of 20%."}], "members": [{"member": "3% of biaxial compression", "r²SCAN+rVV10": 0.013, "PBEsol": 0.039, "RPBE": 0.036}, {"member": "1.5% of biaxial compression", "r²SCAN+rVV10": 0.015, "PBEsol": 0.025, "RPBE": 0.021}, {"member": "no strain", "r²SCAN+rVV10": 0.021, "PBEsol": 0.017, "RPBE": 0.011}, {"member": "1.5% of biaxial tension", "r²SCAN+rVV10": 0.026, "PBEsol": 0.018, "RPBE": 0.016}, {"member": "3% of biaxial tension", "r²SCAN+rVV10": 0.028, "PBEsol": 0.016, "RPBE": 0.016}], "agreement": {"margin": 0.02, "all methods": {"on_each_member's_sign": {"agree": 0, "disagree": 0, "too_close_to_tell": 5}, "on_each_pair's_order": {"agree": 0, "disagree": 0, "too_close_to_tell": 10}}, "PBEsol against r²SCAN+rVV10": {"on_each_member's_sign": {"agree": 0, "disagree": 0, "too_close_to_tell": 5}, "on_each_pair's_order": {"agree": 0, "disagree": 0, "too_close_to_tell": 10}, "mean_difference": 0.0024, "mean_absolute_difference_as_percent_of_the_mean_size": 58.3, "mean_absolute_difference_in_changes_between_members_as_percent_of_their_mean_size": null}, "RPBE against r²SCAN+rVV10": {"on_each_member's_sign": {"agree": 0, "disagree": 0, "too_close_to_tell": 5}, "on_each_pair's_order": {"agree": 0, "disagree": 0, "too_close_to_tell": 10}, "mean_difference": -0.0006, "mean_absolute_difference_as_percent_of_the_mean_size": 59.2, "mean_absolute_difference_in_changes_between_members_as_percent_of_their_mean_size": null}}}, {"quantity": "adsorption energy, in eV", "methods_and_checks": ["Plane-wave PAW in the DFT code. Sites and paths were searched on a learned potential that was corrected to each member's first method, and were converged in every semilocal one, while any hybrid's values are single points. An adsorption energy is from the clean slab and the free atom, and is negative where the atom binds. Against 26 measured adsorption energies of metal atoms, nearly all on metals, r²SCAN+rVV10's median error is 26% (0.53 eV; always guessing the measured median gives 15%), and it binds too strongly in 21. That misses our mark of 10%."], "members": [{"member": "3% of biaxial compression", "r²SCAN+rVV10": -3.452, "PBEsol": -3.9, "RPBE": -2.701}, {"member": "1.5% of biaxial compression", "r²SCAN+rVV10": -3.436, "PBEsol": -3.864, "RPBE": -2.704}, {"member": "no strain", "r²SCAN+rVV10": -3.453, "PBEsol": -3.868, "RPBE": -2.733}, {"member": "1.5% of biaxial tension", "r²SCAN+rVV10": -3.469, "PBEsol": -3.889, "RPBE": -2.724}, {"member": "3% of biaxial tension", "r²SCAN+rVV10": -3.45, "PBEsol": -3.884, "RPBE": -2.704}], "agreement": {"margin": 0.02, "all methods": {"on_each_member's_sign": {"agree": 5, "disagree": 0}, "on_each_pair's_order": {"agree": 0, "disagree": 1, "too_close_to_tell": 9}}, "PBEsol against r²SCAN+rVV10": {"on_each_member's_sign": {"agree": 5, "disagree": 0}, "on_each_pair's_order": {"agree": 1, "disagree": 0, "too_close_to_tell": 9}, "mean_difference": -0.429, "mean_absolute_difference_as_percent_of_the_mean_size": 12.4, "mean_absolute_difference_in_changes_between_members_as_percent_of_their_mean_size": null}, "RPBE against r²SCAN+rVV10": {"on_each_member's_sign": {"agree": 5, "disagree": 0}, "on_each_pair's_order": {"agree": 0, "disagree": 0, "too_close_to_tell": 10}, "mean_difference": 0.739, "mean_absolute_difference_as_percent_of_the_mean_size": 21.4, "mean_absolute_difference_in_changes_between_members_as_percent_of_their_mean_size": null}}}]}